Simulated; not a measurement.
{"what": "One O atom of 5 eV hits bare amorphous InGaZnO₄, along the normal, as an ion from a plasma would", "aimed_at": "point 1 of an evenly scattered sequence", "series": "Other records change one of the energy, the projectile, the angle, the aim and the surface.", "method": "Born–Oppenheimer dynamics on r²SCAN forces from plane-wave PAW DFT in VASP, at a cutoff of 400 eV, with the PAW files O_GW_new, Zn_GW, In_d_GW, Ga_d_GW and H_GW, the Γ point, Gaussian smearing of 0.08 eV and no dipole correction. Our script moved the atoms by velocity Verlet, with a varying time step. The slab was relaxed in r²SCAN, to forces of 0.04 eV/Å, and starts at rest, with no thermal or zero-point motion. The O arrives as a neutral atom with 5 eV far from the surface, and stands for an ion that has been neutralised on its way in. It starts spin-polarised, and the total spin is free to change. A lower spin is tried as it nears an atom, and is taken once it's the lower state, with the difference going into the projectile's motion. The atoms at the slab's back are on weak springs, with friction and a mass of at least 16 daltons, so that they take up the shock as a deep solid would. Atoms over 6.1 Å to the side of the first contact have a weaker friction, which takes up what would have spread sideways, unless the projectile has touched them or they're off their sites. Spin-polarised states are tried as atoms come loose. They're also tried every 70 steps while a bond is broken. From 62 fs on, up to 32 more trials come every four steps while a recoil of B, C, N, O, S, Se, Mo or W that has been torn from its bonds has no moment, or has come back with a high spin (when a lower one is tried), and up to 20 of them every ten steps while a bond is broken and there's no spin. A torn recoil counts as loose. If a trial's state is lower, and the atom or group that gains the moment is loose, that gets the difference back as motion, having been pulled back by too high a state. Otherwise the difference is lost. Whatever comes clear of the slab is taken out of the cell, and its energy is corrected for the rest of its way by calculating it and the slab apart. The run ends 60 fs after the last atom had 1 eV or was on its way out, or at a limit of time or steps. It goes on for up to 510 fs after the hardest collision while a halogen, or a projectile heavier than He, is driven in and most of the energy is potential, since it may then rebound. If a bond has changed, an atom other than H is over 2 Å from its place, or the slab has gained or lost an atom, it's then relaxed with its back held, which is a sudden quench. But this flight was stopped early, at 221 fs, and wasn't relaxed, so its greatest and closest values are those up to then.", "surface": "The slab was cut from a glass that the learned potential PET-MAD-S 1.6 quenched from the melt, and that r²SCAN+rVV10 relaxed to zero stress. Its lower part is held, and carries three split water molecules. That potential placed the water, and annealed the slab, and r²SCAN+rVV10 then chose among several forms. This is one patch of 1.2 nm² of one glass, whose sites differ from each other and from other patches'. For this impact it was repeated sideways, to 2 times the area. The cell is Ga₂₄In₂₄Zn₂₄O₁₀₂H₁₂, over 233 Å², and 11.4 Å thick. Here only 40 atoms count as its back, and the rest are free.", "known_errors": "This is one trajectory, and no yield or mean. The first collision changes smoothly with the aim and the energy, but what leaves and what damage stays can change wholly with a shift of a few tenths of an Å, as a real surface's vibrations would bring. The surface is undamaged, where one under a plasma is soon disordered. The electrons stay in their ground state, so an ion's neutralisation energy and any heating of the electrons are left out. Along the part of its path that lies no more than 1 Å outside the slab, Lindhard and Scharff's formula puts the projectile's loss to them at 0.6 eV (11% of its energy), which is only a rough guide for so slow an atom. A real atom needs spin–orbit coupling to change its total spin, and so may well keep it through a collision in which this one loses it. The usual cells' sizes and frictions were tested with the learned potential NEP89 and a ZBL repulsion, on 780 impacts of Ar at 25 to 75 eV on 13 surfaces, against cells of about 800 to 1,500 atoms, which for the amorphous ones were wider but no deeper. The projectile's fate was the same in 97%, and the energy that it kept differed by a mean 0.4% of the impact's. Where either cell lost an atom off its top, both lost as many in about 70%. The counts of broken bonds differed by 28% of their mean. This sort of impact hasn't been checked against measurements.", "doubts": ["Some of these results are doubtful; see the notes after them."], "depths": "Depths count down from the host's top, which is the highest atom of its own elements in the slab at rest, outside any loose molecule, and are negative above that. Bonds are judged by distance.", "first_atoms_near_the_line_of_flight_in_r²SCAN": [{"atom": "O", "depth_Å": 2.03, "off_the_line_by_Å": 0.86, "bonded_to": "1 Ga, 1 In and 1 Zn", "its_shortest_bond_Å": 1.86, "Bader_charge_e": -1.24}, {"atom": "Zn", "depth_Å": 2.03, "off_the_line_by_Å": 1.02, "bonded_to": "3 O", "its_shortest_bond_Å": 1.87, "Bader_charge_e": 1.23}, {"atom": "In", "depth_Å": 3.81, "off_the_line_by_Å": 1.78, "bonded_to": "5 O", "its_shortest_bond_Å": 2.11, "Bader_charge_e": 1.9}, {"atom": "O", "depth_Å": 4.96, "off_the_line_by_Å": 1.19, "bonded_to": "2 Ga and 1 In", "its_shortest_bond_Å": 1.88, "Bader_charge_e": -1.3}], "outcome_in_r²SCAN": "The O hasn't left by the end, when it's 0.5 Å beneath the host's top, with 0.1 eV of kinetic energy. It's hardly moving along the normal. It's then within a bond's length of 1 O. Nothing leaves within 221 fs. Loose when it was stopped, with its fate open: O₂ (with the projectile, 0.9 Å beneath the host's top, hardly moving along the normal). The computing time ran out before the impact was over, so the slab wasn't relaxed.", "the_trajectory_in_r²SCAN": {"fs": 221, "steps": 100, "the_projectile's_greatest_depth_Å": 1.14, "its_closest_approaches_Å": {"Ga": 2.53, "In": 3.11, "O": 1.14, "Zn": 1.5}, "falls_to_a_lower_electronic_state": ["0.24 eV at 24 fs, to a lower spin, of which 0.24 went back into motion", "0.06 eV at 64 fs"], "greatest_kinetic_energy_of_one_of_the_slab's_atoms_eV": {"O": {"in_the_trajectory": 2.09, "from_a_head-on_collision_of_two_free_atoms": 5.0}, "In": {"in_the_trajectory": 0.31, "from_a_head-on_collision_of_two_free_atoms": 2.15}, "Ga": {"in_the_trajectory": 0.5, "from_a_head-on_collision_of_two_free_atoms": 3.04}, "Zn": {"in_the_trajectory": 1.68, "from_a_head-on_collision_of_two_free_atoms": 3.16}}, "where_the_energy_is_at_the_end_eV": {"the_motion_of_all_that_left": 0.0, "the_motion_of_all_that_stayed": 2.13, "potential_energy": 2.63, "taken_up_by_friction": 0.34, "lost_in_changes_of_electronic_state": 0.06, "lost_by_the_total's_error": -0.16}, "some_steps": {"columns": ["fs", "the projectile's depth, Å", "its kinetic energy, eV", "its nearest atom, Å", "the slab's kinetic energy, eV", "the potential energy, eV"], "rows": [[1.1, -1.31, 5.1, "O 3.45", 0.0, -0.1], [9.1, -0.68, 5.25, "O 2.85", 0.0, -0.24], [17.0, -0.05, 5.55, "O 2.25", 0.01, -0.54], [24.7, 0.57, 5.22, "O 1.73", 0.08, -0.26], [31.5, 1.04, 2.44, "O 1.34", 0.75, 1.88], [35.6, 1.14, 1.46, "O 1.24", 2.51, 1.1], [57.0, 0.89, 0.4, "O 1.63", 3.0, 1.68], [98.7, 0.72, 0.06, "O 1.22", 1.96, 3.01], [139.7, 0.44, 0.1, "O 1.43", 1.72, 3.15], [180.6, 0.58, 0.06, "O 1.18", 1.69, 3.12], [220.7, 0.54, 0.08, "O 1.32", 2.05, 2.63]]}}, "the_hardest_collision": {"about": "The step with the greatest force on the projectile, before anything had left. Its potential energy counts from the slab at rest and the projectile far away, and is a single point in each method on r²SCAN's structures.", "fs": 31.5, "depth_Å": 1.04, "nearest_atom": "O", "distance_Å": 1.34, "r²SCAN_force_eV_per_Å": 18.4, "the_projectile's_kinetic_energy_eV": 2.44, "potential_energy_eV": {"r²SCAN": 1.88, "r²SCAN+rVV10": 1.78, "PBEsol": 0.97, "RPBE": 2.23}, "the_methods'_spread": "1.26 eV, which is 25% of the impact's energy"}, "starting_structure": {"about": "36 atoms at and beneath the first contact, relaxed in r²SCAN. All places are in Cartesian Å, with x and y from the aim, and z from the host's top. The line of flight crosses x = y = 0 at z = 1.94.", "cell": [[-10.511, 10.751, 0.0], [-11.147, -10.751, 0.0], [0.0, 0.0, 25.4]], "r²SCAN_gap_on_these_k-points_eV": 2.0, "atoms": ["O 2.21 2.76 0.00", "O -2.07 -4.00 -0.42", "In 3.62 1.94 -1.18", "Ga 1.60 3.92 -1.21", "O -0.29 3.81 -1.58", "Zn 2.17 -3.83 -1.62", "O 3.87 -3.15 -1.79", "Ga -2.45 -2.99 -1.89", "O 0.25 0.82 -2.03", "Zn -0.13 -1.01 -2.03", "O -2.01 -1.23 -2.21", "O 3.04 0.37 -2.40", "Ga -0.86 2.26 -2.41", "Zn 3.28 -1.47 -2.44", "O -2.61 1.77 -2.57", "Ga -4.47 2.13 -2.59", "O 1.21 -2.29 -2.61", "O 2.87 3.57 -2.60", "O -1.14 -4.04 -2.88", "O -4.80 0.55 -3.59", "In -2.76 0.05 -3.80", "In 1.53 0.92 -3.81", "O -0.12 2.28 -4.15", "O 4.22 -1.61 -4.20", "Ga 0.74 -2.62 -4.41", "Ga 4.60 0.15 -4.69", "O 0.86 -0.82 -4.96", "Ga -0.46 3.87 -5.02", "O 3.18 1.38 -5.02", "O -0.65 -3.59 -5.27", "O -2.62 -1.07 -5.46", "O 1.97 -3.48 -5.48", "O -2.69 1.69 -5.54", "Zn -1.07 1.88 -6.76", "O 0.76 1.30 -6.80", "Ga 1.06 -0.52 -6.82"]}, "notes_on_the_results": {"doubts": ["The total energy rose by up to 0.18 eV (4% of the impact's energy).", "The run reached its limit of computing time at 221 fs, so more might yet have happened."]}, "run_times": ["r²SCAN relaxation in VASP, 2 runs (186 atoms): 4,363 to 9,011 s each on 32 vCPUs (AMD EPYC).", "single points of a free atom or molecule in VASP, in several spin states (r²SCAN) (1 atoms): 85 s on 16 vCPUs (AMD EPYC).", "a leg of a r²SCAN trajectory in VASP, 12 runs (187 atoms): 10,276 to 33,706 s each on 32 vCPUs (AMD EPYC, Intel Xeon).", "single points in VASP (r²SCAN, r²SCAN+rVV10, PBEsol, RPBE), 2 runs (186 to 187 atoms): 1,398 to 1,738 s each on 32 vCPUs (AMD EPYC, Intel Xeon).", "single points of a free atom or molecule in VASP, in several spin states (r²SCAN, r²SCAN+rVV10, PBEsol, RPBE) (1 atoms): 234 s on 16 vCPUs (AMD EPYC).", "r²SCAN single point in VASP, with Bader's charges by critic2 (186 atoms): 1,355 s on 32 vCPUs (AMD EPYC)."]}